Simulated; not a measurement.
{"formula": "La4Rh3", "space_group": "I-43d", "property": "Bader charges", "method": {"name": "r²SCAN, with Bader's analysis of the density", "program": "our DFT code", "known_error": "In our tests on over 100 crystals, our DFT code's and VASP's mean charges of an element differed by 0.01 e in the median, and by about 0.3 e at most, in perchlorates, where our DFT code's match a calculation with all the electrons."}, "notes": ["A Bader charge is not an oxidation state: in a salt it's usually smaller, and in an alloy it also counts how the atoms share the space.", "Our own script averages the atoms' charges, and gives any maximum of the density on a bond between two like atoms of a non-metal or metalloid to those atoms.", "Electrons between the atoms, as in an electride, count as an atom's unless the density has a maximum there."], "structure": {"cell": {"a": 8.989}, "sites": [["La", "16c", 0.0535, 0.0535, 0.0535], ["Rh", "12a", 0.375, 0, 0.25]], "relaxed_in": "r²SCAN", "starting_structure": "a measured one from the Crystallography Open Database"}, "values": {"mean_charges_e": {"La": 1.24, "Rh": -1.65}, "mean_basin_volumes_Å3": {"La": 23.4, "Rh": 29.3}}, "ground_state": {"method": "r²SCAN", "program": "our DFT code", "energy_above_hull_meV_per_atom": 0, "magnetic_order": "none"}, "run_times": {"this_property": ["Our DFT code, r²SCAN single point with Bader charges (14 atoms, 7×7×7 k-mesh): 37 s on 4 vCPUs (AMD EPYC)."]}}